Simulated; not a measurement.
{"formula": "AuSn", "space_group": "Pnma", "property": "orbital make-up of the electronic states", "method": {"name": "r²SCAN, with Löwdin's projections of the states", "program": "our DFT code", "known_error": "In our tests on 61 crystals, our DFT code and VASP agreed within 0.05 eV on a centre and 1 point on a share nine times in ten, but another choice of orbitals often changes a share by 10 to 60% of itself, and typically moves a centre by 0.1 eV, or by 0.3 for an early metal's d and 0.7 for a metal's p."}, "notes": ["Our DFT code projects the states on free atoms' orbitals, made orthogonal by Löwdin's method, and our own script averages over energy, so counts and shares are approximate.", "A shell's centre is the mean energy of the middle 80% of its filled states, over all its element's atoms, and its marks are the means around their 10% and 90% points. Its count includes its share of the bonds, so a formally empty shell has one too.", "Energies are from the Fermi level, and states are counted down to −12 eV, or −17 for Sn 5s and Sn 5p. A shell may have gaps between its marks, so its centre is a mean and needn't be a level. Weight in a distant band can pull a mark far out, and the centre too.", "Densities of states are of both spins, and are converged to about 5%, except beside narrow peaks and in dips. Those at the Fermi level are averaged over about 0.1 eV, so beside a steep edge they take in its tail.", "The rest of the states lies in shells that aren't named, such as most elements' outer s, or in no orbital, as between the atoms. Most metals' empty p shells aren't projected on, so their neighbours' counts and shares take in part of that weight.", "These states are calculated without spin–orbit coupling, which would split Au 5d and Sn 5p."], "values": {"filled_shells": {"Au 5d": {"electrons_per_atom": 9.6, "centre_eV": -4.96, "lower_mark_eV": -6.2, "upper_mark_eV": -3.5}, "Sn 5s": {"electrons_per_atom": 1.7, "centre_eV": -6.97, "lower_mark_eV": -9.9, "upper_mark_eV": -1.7}, "Sn 5p": {"electrons_per_atom": 2.5, "centre_eV": -3.61, "lower_mark_eV": -7.5, "upper_mark_eV": -0.5}}, "states_at_the_fermi_level_per_eV_per_atom": 0.44, "mean_states_per_eV_per_atom_in_ranges_from_the_fermi_level": {"−1.5 to 0 eV": 0.39, "−0.3 to 0 eV": 0.41, "0 to 0.3 eV": 0.43, "0 to 1.5 eV": 0.36}, "shares_at_the_fermi_level_percent": {"Sn 5p": 62, "Au 5d": 12, "Sn 5s": 11, "the rest": 15}, "states_at_the_fermi_level_per_eV_per_atom_of_its_element": {"Au 5d": 0.1, "Sn 5s": 0.094, "Sn 5p": 0.54}}, "structure": {"cell": {"a": 8.609, "b": 3.639, "c": 5.614}, "sites": [["Au", "4c", 0.0908, 0.25, 0.1654], ["Sn", "4c", 0.1516, 0.25, 0.6585]], "relaxed_in": "r²SCAN", "starting_structure": "a calculated one from the Alexandria database"}, "ground_state": {"method": "r²SCAN", "program": "our DFT code", "energy_above_hull_meV_per_atom": 32, "magnetic_order": "none"}, "notes_on_the_results": {"notes": ["Within 1.5 eV of the Fermi level the density of states, per eV and atom and averaged over about 0.1 eV, is highest (0.44) at +0.05 eV. Within 1.5 eV of the Fermi level it is lowest (0.30) at +1.00 eV.", "The remaining notes are on the crystal's structure and ground state.", "The crystal lies 32 meV per atom above another structure of this formula, a measured one (COD 1510301) in space group P6_3/mmc."]}, "run_times": {"this_property": ["Our DFT code, r²SCAN single point with density of states (8 atoms, 280 k-points, 1,728-point k-mesh for the density of states): 16 s on 16 vCPUs (AMD EPYC)."]}}